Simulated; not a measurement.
{"formula": "C5H5ClCuN2O3", "space_group": "C2/c", "property": "magnetic ordering temperature, exchange couplings and magnons", "method": {"name": "r²SCAN+rVV10 fit to collinear orders' energies, with a classical Monte Carlo", "program": "The DFT code and UppASD 6.0.2", "known_error": "Our tests had too few crystals with such spins to give its error."}, "notes": ["These values belong to the calculated collinear order, which may well not be the real one, and another order would have others.", "The couplings are from the energies of collinear orders, with the relaxed crystal held. 19 runs were made, in cells of up to 136 atoms. The k-meshes have 8 to 16 points.", "This fit gave KCuF₃ five times its measured temperature, so with spins on Cu its temperatures may be far too high.", "The model leaves out anisotropy, which can hold a collinear order against a small gain.", "The Curie–Weiss temperature is much rougher than an ordering temperature, and can have the wrong sign where couplings compete.", "A coupling's neighbours are the number of such pairs that an atom of its first site has, on average.", "With the same couplings, quantum spins S would have mean-field and Curie–Weiss temperatures (S + 1)/S times as large as these classical ones.", "The remaining notes are on the crystal's structure and ground state.", "r²SCAN binds monovalent Cu in oxides too weakly against divalent Cu and the metal, by about 0.1 eV for each Cu atom in our test against measurement. So it makes Cu₂O unstable against CuO and Cu, though the real one is stable. r²SCAN binds monovalent Cu in halides too weakly against divalent Cu and the metal, by 0.3 to 0.5 eV for each Cu atom in our tests against measurement. So it makes the real CuCl, CuBr and CuI unstable, and halides with less Cu too stable.", "Without a U, the gap in r²SCAN+rVV10 of a compound with moments on an open d shell can be several times too narrow.", "r²SCAN+rVV10 can choose the wrong magnetic order, or give one to a crystal that really has none."], "caution": "Some of these results are doubtful; see the notes after them.", "structure": {"cell": {"a": 17.973, "b": 6.124, "c": 13.295, "beta": 104.48}, "sites": [["Cu", "8f", 0.1168, 0.0653, 0.1432], ["C", "8f", 0.0838, 0.2027, 0.9203], ["C", "8f", 0.0896, 0.1714, 0.8193], ["C", "8f", 0.1373, 0.1355, 0.4642], ["C", "8f", 0.1395, 0.1718, 0.3619], ["C", "8f", 0.1691, 0.2921, 0.5509], ["O", "8f", 0.1624, 0.2289, 0.64], ["O", "8f", 0.2002, 0.4622, 0.5327], ["O", "8f", 0.2321, 0.2052, 0.1719], ["N", "8f", 0.1087, 0.0494, 0.9919], ["N", "8f", 0.1165, 0.0166, 0.2907], ["H", "8f", 0.0598, 0.35, 0.9444], ["H", "8f", 0.0738, 0.299, 0.7611], ["H", "8f", 0.1609, 0.3241, 0.3385], ["H", "8f", 0.227, 0.3404, 0.131], ["H", "8f", 0.2333, 0.2683, 0.76], ["Cl", "8f", 0.0377, 0.3508, 0.1321]], "relaxed_in": "r²SCAN+rVV10", "starting_structure": "a measured one from the Crystallography Open Database"}, "values": {"neel_temperature_K": null, "mean_field_temperature_K": null, "curie_weiss_temperature_K": -5.0, "model_keeps_the_order": false, "magnon_bandwidth_meV": null, "mean_spins_with_what_they_induce_μB": {"Cu": 1.0}, "chief_couplings": [{"pair": "Cu–Cu", "distance_Å": 4.98, "neighbours": 1, "spins": "opposed", "J_meV": -0.05}, {"pair": "Cu–Cu", "distance_Å": 5.62, "neighbours": 1, "spins": "parallel", "J_meV": -0.02}, {"pair": "Cu–Cu", "distance_Å": 5.79, "neighbours": 2, "spins": "parallel", "J_meV": 0.0}, {"pair": "Cu–Cu", "distance_Å": 6.12, "neighbours": 2, "spins": "parallel", "J_meV": -0.03}, {"pair": "Cu–Cu", "distance_Å": 6.7, "neighbours": 2, "spins": "opposed", "J_meV": -0.3}, {"pair": "Cu–Cu", "distance_Å": 7.24, "neighbours": 1, "spins": "opposed", "J_meV": -0.44}, {"pair": "Cu–Cu", "distance_Å": 7.84, "neighbours": 1, "spins": "opposed", "J_meV": 0.0}, {"pair": "Cu–Cu", "distance_Å": 8.32, "neighbours": 2, "spins": "parallel", "J_meV": -0.06}, {"pair": "Cu–Cu", "distance_Å": 8.52, "neighbours": 2, "spins": "opposed", "J_meV": 0.0}]}, "ground_state": {"method": "r²SCAN+rVV10", "program": "dft", "energy_above_hull_meV_per_atom": 198, "magnetic_order": "antiferromagnetic", "kind_of_order_is_decided_in_this_method": false}, "notes_on_the_results": {"notes": ["They are fitted to E = −Σ J e·e over pairs of unit vectors, so a positive J favours parallel spins. There are 10 couplings, out to 8.5 Å, which take in those of longer bonds. Of the couplings, 1 is too small to tell from none, and taken as none. The fit has no separate term for one bond within that reach, at 8.49 Å, so its coupling is either missing or taken in by others. The fit misses the energies by 0.00 meV per spin, where those energies span 1.1 meV per spin.", "All of one atom's couplings add up to: Cu +0.90 meV. In such a sum each counts as positive where it favours this order. In the model, parallel spins lie 1.1 meV per spin above this order, with the structure held.", "Cooled in UppASD, the model ends in a spiral or canted state, 0.03 meV per spin below this order. That gain is 6.9% of the cooled state's energy. In that state the Cu–Cu pairs at 4.98 Å that are opposed in this order have a mean cosine of +1.00, and the Cu–Cu pairs at 6.12 Å that are parallel in this order have a mean cosine of −1.00.", "In a classical Monte Carlo (UppASD) the cooled state orders at 1.5 K, against 3.7 K in mean field. Since that state isn't the collinear order that was calculated, neither of its temperatures is given as a value. In one direction its order has next to no stiffness, since its layers or chains are hardly coupled or since couplings cancel, and a lone layer or chain of such spins never quite orders. So the Monte Carlo's figure is only an estimate: the temperature at which the order spreads across the finite sample that was simulated, or across one of its layers. Whether and where the real crystal orders would depend on its anisotropy and on quantum fluctuations, which are left out.", "The remaining notes are on the crystal's structure and ground state.", "Its volume ends 6% smaller than in the measured structure from which it began. The calculation leaves out thermal and zero-point expansion.", "The magnetic order is undecided, since the lowest states are too close to rank with confidence.", "The gap depends on the order: in r²SCAN+rVV10 and on the same k-points, another state, with a net moment of 0.5 μB per formula unit, has a gap that is 0.06 eV narrower."]}, "run_times": {"this_property": ["r²SCAN+rVV10 single point, 19 runs (spin-polarised): from 18 s (68 atoms, 16 k-points) to 50 s (136 atoms, 12 k-points) on 16 vCPUs (AMD EPYC), summing to 11 min.", "UppASD, classical Heisenberg Monte Carlo temperature scan with the model's ground state (4 spins and 28 couplings per cell, supercells of some thousands of spins): 1.9 min on 16 vCPUs (Intel Xeon).", "Together these used 3.5 vCPU-hours."]}}